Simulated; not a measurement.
{"series": "Crystals of M(C11H21Si2)2 (C11H21Si2 is C[Si](C)(C)c1cc[c-]([Si](C)(C)C)c1)", "what_changes": "the metal M, or the crystal's form", "about": "These values are gathered from the members' own records, and the series may have further members that aren't given here. A pair of members is compared in the methods that have both. The methods disagree on it if two put it in opposite orders, each by more than any stated margin, and it's otherwise too close to tell if one is within that margin. Signs are counted likewise. A percentage is null where the mean size is within the margin. Agreement between methods doesn't show that they're right.", "quantities": [{"quantity": "the static energy of sublimation, in kJ/mol", "methods_and_checks": ["Plane-wave PAW DFT in VASP 6.6.1, at 520 eV, without spin–orbit coupling. rev-vdW-DF2 relaxed the crystal, with its cell and in its starting symmetry unless a mode at Γ proved clearly unstable, and the free molecule. r²SCAN-D4, r²SCAN+rVV10 and, in all but the dearest crystals, PBE0-D4 are single points on those structures. The compound is taken to stay this crystal and to evaporate whole: melting, other crystal forms, the loss of a ligand and decomposition weren't calculated, so a value doesn't show that it can be sublimed. In a check against measurements, rev-vdW-DF2 met our marks for enthalpies and temperatures, but missed our mark for changes between like compounds. They're mostly halides, carbonyls, cyclopentadienyls and β-diketonates, with no amide or alkoxide. Some vibrations, single points and gases' shapes were redone after its first scores. On 69 measured crystals the enthalpy's mean error was 13% in rev-vdW-DF2, 13% in r²SCAN-D4, 19% in r²SCAN+rVV10 and 11% in PBE0-D4, with biases of +8%, +3%, +17% and +3%. Part of that is the measurements', as two of one compound differ by 13% on average, in the 39 that have several. In rev-vdW-DF2 the change between 92 like pairs was off by 14 kJ/mol (81% of its mean size), with the right sign in 40 of the 53 changes of 10 kJ/mol or more. On 29, the kelvins at which a measured pressure is reached were off by 8%, 12%, 8% and 12%, in that order of methods, and the pressures by a mean 1.0, 1.6, 1.0 and 1.7 powers of ten. For the 16 metal-organics, hypothetical packings included, log10 of the calculated pressure over the measured one averaged +1.2, +1.9, +0.1 and +2.4, and 9 M(acac)3's entropies of sublimation were 12 to 20% too high, which r²SCAN+rVV10's high enthalpies offset. Hypothetical packings were off by 24% in 25 enthalpies and 15% in 6 temperatures, in rev-vdW-DF2. The worst temperature, ZrBr4's, was off by -44%."], "members": [{"member": "V(C11H21Si2)2 in C2/c, COD 2204241", "rev-vdW-DF2": 138.4, "r²SCAN-D4": 116.2, "r²SCAN+rVV10": 133.4, "PBE0-D4": 118.6}, {"member": "Mn(C11H21Si2)2 in P2_1/c, COD 4068542", "rev-vdW-DF2": 145.9, "r²SCAN-D4": 127.8, "r²SCAN+rVV10": 144.5, "PBE0-D4": 128.7}, {"member": "Pb(C11H21Si2)2 in P2_1/c, COD 4077886", "rev-vdW-DF2": 149.7, "r²SCAN-D4": 132.7, "r²SCAN+rVV10": 147.6, "PBE0-D4": 135.1}], "agreement": {"margin": 2.0, "all methods": {"on_each_member's_sign": {"agree": 3, "disagree": 0}, "on_each_pair's_order": {"agree": 3, "disagree": 0}}, "r²SCAN-D4 against rev-vdW-DF2": {"on_each_member's_sign": {"agree": 3, "disagree": 0}, "on_each_pair's_order": {"agree": 3, "disagree": 0}, "mean_difference": -19.1, "mean_absolute_difference_as_percent_of_the_mean_size": 13.2, "mean_absolute_difference_in_changes_between_members_as_percent_of_their_mean_size": 46.0}, "r²SCAN+rVV10 against rev-vdW-DF2": {"on_each_member's_sign": {"agree": 3, "disagree": 0}, "on_each_pair's_order": {"agree": 3, "disagree": 0}, "mean_difference": -2.83, "mean_absolute_difference_as_percent_of_the_mean_size": 2.0, "mean_absolute_difference_in_changes_between_members_as_percent_of_their_mean_size": 31.9}, "PBE0-D4 against rev-vdW-DF2": {"on_each_member's_sign": {"agree": 3, "disagree": 0}, "on_each_pair's_order": {"agree": 3, "disagree": 0}, "mean_difference": -17.2, "mean_absolute_difference_as_percent_of_the_mean_size": 11.9, "mean_absolute_difference_in_changes_between_members_as_percent_of_their_mean_size": 46.0}}}]}